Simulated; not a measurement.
{"formula": "YCuSnS3", "space_group": "Ama2", "property": "band gap under pressure", "method": {"name": "r²SCAN, from cells of slightly less and more volume with the shape and atoms relaxed, at 0 K", "program": "dft", "known_error": "In our tests of r²SCAN on nine mostly stiff crystals without moments, the gap's dE/d ln V was on average 1.0 eV from the measured one and its dE/dP 7 meV per GPa, though a soft crystal's error per GPa can be many times that."}, "notes": ["The slopes leave out spin–orbit coupling, which can change them.", "The remaining notes are on the crystal's structure and ground state.", "r²SCAN puts Cu's and Ag's filled d levels too high, so such a compound's gap is typically 0.6 to 1.1 eV too narrow, and can close."], "caution": "Some of these results are doubtful; see the notes after them.", "structure": {"cell": {"a": 10.291, "b": 12.866, "c": 4.001}, "sites": [["Y", "4a", 0, 0, 0], ["Cu", "4b", 0.25, 0.0261, 0.4711], ["Sn", "4b", 0.25, 0.2435, 0.8345], ["S", "4b", 0.25, 0.4235, 0.4895], ["S", "8c", 0.0695, 0.1345, 0.5022]], "relaxed_in": "r²SCAN", "starting_structure": "a calculated one from the Alexandria database"}, "values": {"gap_slope_with_pressure_meV_per_GPa": -12.2, "gap_slope_with_log_volume_eV": 0.53, "least_direct_gap_slope_with_log_volume_eV": -1.28, "hydrostatic_bulk_modulus_GPa": 43.3}, "ground_state": {"method": "r²SCAN", "program": "dft", "energy_above_hull_meV_per_atom": 28, "band_gap_eV": 1.55, "band_gap_with_spin_orbit_eV": 1.54, "magnetic_order": "none"}, "notes_on_the_results": {"notes": ["With 2% less and more volume (steps of 0.02 in ln V), and the shape and atoms relaxed, the pressure changes by +0.91 and −0.83 GPa, which is a bulk modulus of 43.3 GPa. Each 1% of volume changes a by 0.28%, b by 0.38% and c by 0.34%.", "The r²SCAN gap changes by −13 meV when squeezed and by +8 meV when stretched, so dE/d ln V is 0.53 eV and dE/dP is −12.2 meV per GPa. The two sides differ, so that slope is rough.", "The least direct gap changes by +26 meV when squeezed and by −25 meV when stretched, so its dE/d ln V is −1.28 eV and its dE/dP is 29.6 meV per GPa.", "A slope of under 1 eV in the volume is within the method's error, so even its sign is unsure."]}, "run_times": {"this_property": ["r²SCAN relaxation in a fixed cell, 6 runs (12 atoms, 162 k-points): from 12 s (2 steps) to 22 s (4 steps) on 16 vCPUs (AMD EPYC), summing to 1.8 min.", "r²SCAN single point with band energies, 3 runs (12 atoms, 48 k-points, bands at 32 k-points): 13 to 16 s each on 4 vCPUs (AMD EPYC), summing to 43 s.", "Together these used 31 vCPU-minutes."]}}